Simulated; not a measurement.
{"formula": "CaHfPt2", "space_group": "P4/mmm", "property": "orbital make-up of the electronic states", "method": {"name": "r²SCAN, with Löwdin's projections of the states", "program": "our DFT code", "known_error": "In our tests on 61 crystals, our DFT code and VASP agreed within 0.05 eV on a centre and 1 point on a share nine times in ten, but another choice of orbitals often changes a share by 10 to 60% of itself, and typically moves a centre by 0.1 eV, or by 0.3 for an early metal's d and 0.7 for a metal's p."}, "notes": ["Our DFT code projects the states on free atoms' orbitals, made orthogonal by Löwdin's method, and our own script averages over energy, so counts and shares are approximate.", "A shell's centre is the mean energy of the middle 80% of its filled states, over all its element's atoms, and its marks are the means around their 10% and 90% points. Its count includes its share of the bonds, so a formally empty shell has one too.", "Energies are from the Fermi level, and states are counted down to −12 eV, or −17 for Hf 5d. A shell may have gaps between its marks, so its centre is a mean and needn't be a level. Weight in a distant band can pull a mark far out, and the centre too.", "Densities of states are of both spins, and are converged to about 5%, except beside narrow peaks and in dips. Those at the Fermi level are averaged over about 0.1 eV, so beside a steep edge they take in its tail.", "The rest of the states lies in shells that aren't named, such as most elements' outer s, or in no orbital, as between the atoms. Most metals' empty p shells aren't projected on, so their neighbours' counts and shares take in part of that weight.", "The empty d shell of Ca is projected on for the shares, and not for the counts.", "The d shell of Ca is wide enough to take in part of the neighbours' states, so its weight at the Fermi level can be too high.", "These states are calculated without spin–orbit coupling, which would split Hf 5d and Pt 5d."], "values": {"filled_shells": {"Hf 5d": {"electrons_per_atom": 3.0, "centre_eV": -3.58, "lower_mark_eV": -5.6, "upper_mark_eV": -0.4}, "Pt 5d": {"electrons_per_atom": 9.1, "centre_eV": -3.63, "lower_mark_eV": -5.1, "upper_mark_eV": -2.1}}, "states_at_the_fermi_level_per_eV_per_atom": 0.52, "mean_states_per_eV_per_atom_in_ranges_from_the_fermi_level": {"−1.5 to 0 eV": 0.4, "−0.3 to 0 eV": 0.55, "0 to 0.3 eV": 0.48, "0 to 1.5 eV": 0.59}, "shares_at_the_fermi_level_percent": {"Hf 5d": 34, "Pt 5d": 20, "Ca 3d": 18, "the rest": 28}, "states_at_the_fermi_level_per_eV_per_atom_of_its_element": {"Ca 3d": 0.38, "Hf 5d": 0.7, "Pt 5d": 0.2}}, "structure": {"cell": {"a": 3.339, "c": 7.18}, "sites": [["Ca", "1a", 0, 0, 0], ["Hf", "1b", 0, 0, 0.5], ["Pt", "2h", 0.5, 0.5, 0.2939]], "relaxed_in": "r²SCAN", "starting_structure": "a calculated one from the Open Quantum Materials Database"}, "ground_state": {"method": "r²SCAN", "program": "our DFT code", "energy_above_hull_meV_per_atom": 11, "magnetic_order": "none"}, "notes_on_the_results": {"notes": ["Within 1.5 eV of the Fermi level the density of states, per eV and atom and averaged over about 0.1 eV, is highest (0.85) at the upper end of that range. Within 1.5 eV of the Fermi level it is lowest (0.24) at −1.10 eV."]}, "run_times": {"this_property": ["Our DFT code, r²SCAN single point with density of states, 2 runs (4 atoms, 605 k-points, 3,600-point k-mesh for the density of states): 22 to 24 s each on 4 vCPUs (AMD EPYC).", "Of these, the runs added for the analysis of the shells (methods run: r²SCAN) used 88 vCPU-seconds.", "Of these, the runs added for the analysis of the Fermi level (methods run: r²SCAN) used 96 vCPU-seconds.", "A calculation may also rest on runs that weren't added for it."]}}